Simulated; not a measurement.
{"series": "MoBr4* → MoBr3* + Br* on tetragonal MoSi₂(112)", "what_changes": "the layer that covers the face", "about": "These values are gathered from the members' own records, and the series may have further members that aren't given here. A pair of members is compared in the methods that have both. The methods disagree on it if two put it in opposite orders, each by more than any stated margin, and it's otherwise too close to tell if one is within that margin. Signs are counted likewise. A percentage is null where the mean size is within the margin. Agreement between methods doesn't show that they're right.", "quantities": [{"quantity": "the top above the free molecule, in eV", "methods_and_checks": ["Plane-wave PAW DFT. rev-vdW-DF2 made the structures and vibrations, from starts that learned potentials proposed, and r²SCAN+rVV10, optB88-vdW and RPBE are single points on those structures. optB88-vdW is close kin to rev-vdW-DF2, so their agreement shows little. RPBE has no dispersion, so it binds large fragments too weakly, to the slab and to each other. A star marks what is adsorbed. Energies are electronic, with no zero-point energy unless they say so. PET-MAD ran with D3 dispersion. A covered cell keeps its whole layer, and no barrier to getting through that is counted. Against 15 barriers of small molecules on Ru, Rh, Ir and NiAl, derived from measurements (three are those of functionals that match molecular beams, one of them RPBE), the mean absolute error was 0.41 eV (46% of the mean size) in rev-vdW-DF2, 0.50 (55%) in r²SCAN+rVV10, 0.35 (39%) in optB88-vdW and 0.16 (18%) in RPBE. On average rev-vdW-DF2 put the 7 from the gas 0.56 eV (77%) too low, the 5 splittings on the surface 0.29 eV (31%) too low and the 3 recombinations 0.28 eV (22%) too high. In rev-vdW-DF2, 29 differences between them of over 0.2 eV (0.87 on average) were 58% off, and 86% had the right sign. So rev-vdW-DF2 missed our pass mark (0.2 eV and 25%, with differences under 50% off and 85% right in sign). RPBE met it. Trends between faces are barely tested. No measured case had a halogen, a precursor or a large ligand, or was on Mo or a silicide. That check is of clean faces. Among spectators only two values were checked, water's binding among O on Ru and CO's barrier to burning among O on Rh (with 0.44 of a layer, against the measured 0.5), and the mean absolute error was 0.18 eV (20% of the mean size) in rev-vdW-DF2, 0.33 (37%) in r²SCAN+rVV10, 0.18 (21%) in optB88-vdW and 0.27 (30%) in RPBE. These are too few for a pass."], "members": [{"member": "none", "rev-vdW-DF2": -2.93, "r²SCAN+rVV10": -2.98, "optB88-vdW": -2.93, "RPBE": -1.41}, {"member": "I*, 7 in the cell, or 5.6 a nm²", "note": "Its own record lists doubts. ", "rev-vdW-DF2": 0.47, "r²SCAN+rVV10": 0.92, "optB88-vdW": 0.57, "RPBE": 3.73}, {"member": "Br*, 8 in the cell, or 6.5 a nm²", "note": "Its own record lists doubts. ", "rev-vdW-DF2": 0.97, "r²SCAN+rVV10": 1.49, "optB88-vdW": 1.11, "RPBE": 4.31}, {"member": "CH3*, 8 in the cell, or 6.5 a nm²", "note": "Its own record lists doubts. ", "rev-vdW-DF2": 0.61, "r²SCAN+rVV10": 0.82, "optB88-vdW": 0.64, "RPBE": 3.84}, {"member": "H*, 9 in the cell, or 7.3 a nm²", "note": "Its own record lists doubts. ", "rev-vdW-DF2": -1.82, "r²SCAN+rVV10": -1.79, "optB88-vdW": -1.68, "RPBE": 0.06}, {"member": "Cl*, 10 in the cell, or 8.1 a nm²", "note": "Its own record lists doubts. ", "rev-vdW-DF2": 0.72, "r²SCAN+rVV10": 1.1, "optB88-vdW": 0.85, "RPBE": 3.74}, {"member": "Si*, 21 in the cell, or 16.9 a nm²", "note": "Its own record lists doubts. ", "rev-vdW-DF2": -2.91, "r²SCAN+rVV10": -3.01, "optB88-vdW": -2.95, "RPBE": -1.1}, {"member": "Mo*, 24 in the cell, or 19.4 a nm²", "note": "On the lowest proposed path DFT found no saddle, and its start relaxed straight to the products. Its own record lists doubts. ", "rev-vdW-DF2": -8.37, "r²SCAN+rVV10": -8.78, "optB88-vdW": -8.25, "RPBE": -6.36}], "agreement": {"margin": 0.05, "all methods but RPBE": {"on_each_member's_sign": {"agree": 8, "disagree": 0}, "on_each_pair's_order": {"agree": 26, "disagree": 1, "too_close_to_tell": 1}}, "all methods": {"on_each_member's_sign": {"agree": 7, "disagree": 1}, "on_each_pair's_order": {"agree": 24, "disagree": 2, "too_close_to_tell": 2}}, "r²SCAN+rVV10 against rev-vdW-DF2": {"on_each_member's_sign": {"agree": 8, "disagree": 0}, "on_each_pair's_order": {"agree": 26, "disagree": 1, "too_close_to_tell": 1}, "mean_difference": 0.129, "mean_absolute_difference_as_percent_of_the_mean_size": 11.4, "mean_absolute_difference_in_changes_between_members_as_percent_of_their_mean_size": 11.1}, "optB88-vdW against rev-vdW-DF2": {"on_each_member's_sign": {"agree": 8, "disagree": 0}, "on_each_pair's_order": {"agree": 27, "disagree": 0, "too_close_to_tell": 1}, "mean_difference": 0.0775, "mean_absolute_difference_as_percent_of_the_mean_size": 3.7, "mean_absolute_difference_in_changes_between_members_as_percent_of_their_mean_size": 2.4}, "RPBE against rev-vdW-DF2": {"on_each_member's_sign": {"agree": 7, "disagree": 1}, "on_each_pair's_order": {"agree": 25, "disagree": 1, "too_close_to_tell": 2}, "mean_difference": 2.51, "mean_absolute_difference_as_percent_of_the_mean_size": 106.8, "mean_absolute_difference_in_changes_between_members_as_percent_of_their_mean_size": 26.0}}}]}